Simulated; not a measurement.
{"formula": "Ba2Ag2TeSF2", "space_group": "P4mm", "property": "effective masses", "method": {"name": "r²SCAN without spin–orbit coupling or phonons, as the bare bands' conductivity masses, averaged over each edge's carriers at 300 K", "program": "The DFT code and BoltzTraP2 26.3.1", "known_error": "In our tests against HSE06 with spin–orbit coupling, r²SCAN's mean masses were 8% off for the electrons of 12 semiconductors and 13% off for the holes of nine, which were mostly too light."}, "notes": ["A carrier's mass is the harmonic mean over directions.", "The distance to the next band is the least at one k-point, among the states within 0.1 eV of the edge.", "Spin–orbit coupling on its heavy atoms can change the masses markedly.", "Spin–orbit coupling splits a degenerate valence top, and can make the holes' density-of-states mass lighter.", "Values are capped at 50 mₑ. A heavier mass is only rough, and the interpolation's noise can make it far too light.", "The remaining notes are on the crystal's structure and ground state.", "r²SCAN puts Cu's and Ag's filled d levels too high, so such a compound's gap is typically 0.6 to 1.1 eV too narrow, and can close.", "With spin–orbit coupling a gap in r²SCAN is usually too narrow, so it needn't be nearer the real one than the gap without."], "structure": {"cell": {"a": 4.389, "c": 9.609}, "sites": [["Ag", "2c", 0.5, 0, 0], ["Ba", "1a", 0, 0, 0.3124], ["Ba", "1b", 0.5, 0.5, 0.6223], ["Te", "1a", 0, 0, 0.8064], ["S", "1b", 0.5, 0.5, 0.1673], ["F", "2c", 0.5, 0, 0.4706]], "relaxed_in": "r²SCAN", "starting_structure": "a calculated one from the Open Quantum Materials Database"}, "values": {"electron_mass_mₑ": 0.39, "electron_masses_by_direction_mₑ": {"in the ab plane": 0.36, "along c": 0.45}, "electron_density_of_states_mass_mₑ": 0.37, "effective_density_of_conduction_states_at_300_K_per_cm3": 5.7e+18, "conduction_bottom_at": "Γ", "distance_to_the_next_conduction_band_eV": 0.88, "hole_mass_mₑ": 0.81, "hole_masses_by_direction_mₑ": {"in the ab plane": 0.54, "along c": "over 50"}, "hole_density_of_states_mass_mₑ": 3.1, "effective_density_of_valence_states_at_300_K_per_cm3": 1.4e+20, "valence_top_at": "Γ", "distance_to_the_next_valence_band_eV": 0.0}, "ground_state": {"method": "r²SCAN", "program": "dft", "energy_above_hull_meV_per_atom": 12, "magnetic_order": "none"}, "notes_on_the_results": {"notes": ["Holes, whose edge lies at Γ: 0.54 mₑ in the ab plane and 61 along c, with a harmonic mean of 0.81. Their density-of-states mass, with all bands and valleys, is 3.13 mₑ. Two bands meet at the edge."]}, "run_times": {"this_property": ["r²SCAN single point with band energies, 3 runs (8 atoms, 64 k-points): from 8 s (bands at 1 k-point) to 34 s (bands at 120 k-points) on 4 vCPUs (AMD EPYC), summing to 57 s.", "r²SCAN single point with band energies, 4 runs (8 atoms, 64 k-points): from 9 s (bands at 246 k-points) to 13 s (bands at 320 k-points) on 16 vCPUs (AMD EPYC), summing to 43 s.", "BoltzTraP2, band interpolation and Boltzmann transport (8 atoms, 3 bands, 629 irreducible k-points): 20 s on 4 vCPUs (AMD EPYC).", "Together these used 17 vCPU-minutes."]}}